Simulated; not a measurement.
{"formula": "Ba2Mg12Pt7", "space_group": "P-6", "property": "orbital make-up of the electronic states", "method": {"name": "r²SCAN, with Löwdin's projections of the states", "program": "our DFT code", "known_error": "In our tests on 61 crystals, our DFT code and VASP agreed within 0.05 eV on a centre and 1 point on a share nine times in ten, but another choice of orbitals often changes a share by 10 to 60% of itself, and typically moves a centre by 0.1 eV, or by 0.3 for an early metal's d and 0.7 for a metal's p."}, "notes": ["Our DFT code projects the states on free atoms' orbitals, made orthogonal by Löwdin's method, and our own script averages over energy, so counts and shares are approximate.", "A shell's centre is the mean energy of the middle 80% of its filled states, over all its element's atoms, and its marks are the means around their 10% and 90% points. Its count includes its share of the bonds, so a formally empty shell has one too.", "Energies are from the Fermi level, and states are counted down to −12 eV, or −17 for Ba 5p. A shell may have gaps between its marks, so its centre is a mean and needn't be a level. Weight in a distant band can pull a mark far out, and the centre too.", "Densities of states are of both spins, and are converged to about 5%, except beside narrow peaks and in dips. Those at the Fermi level are averaged over about 0.1 eV, so beside a steep edge they take in its tail.", "The empty d shell of Ba is projected on for the shares, and not for the counts.", "The d shell of Ba is wide enough to take in part of the neighbours' states, so its weight at the Fermi level can be too high.", "These states are calculated without spin–orbit coupling, which would split Ba 5p and Pt 5d."], "caution": "Some of these results are doubtful; see the notes after them.", "values": {"filled_shells": {"Ba 5p": {"electrons_per_atom": 6.0, "centre_eV": -13.56, "lower_mark_eV": -13.7, "upper_mark_eV": -13.2}, "Pt 5d": {"electrons_per_atom": 9.5, "centre_eV": -3.17, "lower_mark_eV": -3.9, "upper_mark_eV": -2.5}}, "states_at_the_fermi_level_per_eV_per_atom": 0.32, "mean_states_per_eV_per_atom_in_ranges_from_the_fermi_level": {"−1.5 to 0 eV": 0.3, "−0.3 to 0 eV": 0.29, "0 to 0.3 eV": 0.36, "0 to 1.5 eV": 0.42}, "shares_at_the_fermi_level_percent": {"Ba 5d": 17, "Pt 5d": 12, "the rest": 71}, "states_at_the_fermi_level_per_eV_per_atom_of_its_element": {"Ba 5d": 0.56, "Pt 5d": 0.11}}, "structure": {"cell": {"a": 10.873, "c": 4.221}, "sites": [["Ba", "1a", 0, 0, 0], ["Ba", "1d", "1/3", "2/3", 0.5], ["Mg", "3j", 0.099, 0.3863, 0], ["Mg", "3j", 0.3925, 0.2112, 0], ["Mg", "3k", 0.0516, 0.7609, 0.5], ["Mg", "3k", 0.5477, 0.1211, 0.5], ["Pt", "1e", "2/3", "1/3", 0], ["Pt", "3j", 0.0664, 0.6183, 0], ["Pt", "3k", 0.2633, 0.0449, 0.5]], "relaxed_in": "r²SCAN", "starting_structure": "a calculated one from the Alexandria database"}, "ground_state": {"method": "r²SCAN", "program": "our DFT code", "energy_above_hull_meV_per_atom": 2, "magnetic_order": "none"}, "notes_on_the_results": {"notes": ["Within 1.5 eV of the Fermi level the density of states, per eV and atom and averaged over about 0.1 eV, is highest (0.49) at +0.90 eV. Within 1.5 eV of the Fermi level it is lowest (0.25) at −0.75 eV.", "The rest of the states lies in shells that aren't named, such as most elements' outer s, or in no orbital, as between the atoms. At the Fermi level it is so large that the named shells are a poor description. Most metals' empty p shells aren't projected on, so their neighbours' counts and shares take in part of that weight."]}, "run_times": {"this_property": ["Our DFT code, r²SCAN single point with density of states, 2 runs (21 atoms, 144 k-points, 784-point k-mesh for the density of states): 68 to 74 s each on 16 vCPUs (AMD EPYC).", "Of these, the runs added for the analysis of the shells (methods run: r²SCAN) used 20 vCPU-minutes.", "Of these, the runs added for the analysis of the Fermi level (methods run: r²SCAN) used 18 vCPU-minutes.", "A calculation may also rest on runs that weren't added for it."]}}